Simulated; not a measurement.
{"formula": "CrO2", "space_group": "P4_2/mnm", "property": "electric field gradients and quadrupole couplings", "method": {"name": "r²SCAN+U (U = 1 eV on Cr)", "program": "dft", "known_error": "In our tests on 74 crystals, none a known magnet or with a U, 83 quadrupole couplings lay typically 10% from the measured ones, but small ones can be far off, and in four salts with nearly degenerate d orbitals Fe's Mössbauer splittings were mostly 1.6 to 3 times too large."}, "notes": ["The gradients are for atoms at rest. Vzz is the tensor's principal value of largest size. A coupling is the size of eQVzz/h, for the isotope's tabulated quadrupole moment Q (Stone, IAEA, INDC(NDS)-0833, 2021).", "The gradients are those of the magnetic state, whose order, uneven filling of the orbitals or slight distortion can give a site a gradient or an asymmetry that the structure's symmetry forbids. Where it makes a site's atoms differ, the largest is given. An NQR line leaves out the hyperfine field of that order, which would split it.", "The remaining notes are on the crystal's structure and ground state.", "r²SCAN+U can choose the wrong magnetic order, or give one to a crystal that really has none."], "caution": "Some of these results are doubtful; see the notes after them.", "structure": {"cell": {"a": 4.41, "c": 2.925}, "sites": [["Cr", "2a", 0, 0, 0], ["O", "4f", 0.3025, 0.3025, 0]], "relaxed_in": "r²SCAN+U (U = 1 eV on Cr)", "starting_structure": "a measured one from the Crystallography Open Database"}, "values": {"sites": {"Cr": {"Vzz_1e21_V_per_m2": -5.43, "asymmetry": 0.07, "isotope": "53Cr", "quadrupole_coupling_size_MHz": 19.7, "highest_NQR_line_MHz": 9.85}, "O": {"Vzz_1e21_V_per_m2": 2.16, "asymmetry": 0.26, "Vzz_axis": "at right angles to c (towards a neighbouring Cr)", "isotope": "17O", "quadrupole_coupling_size_MHz": 1.34, "highest_NQR_line_MHz": 0.397}}}, "ground_state": {"method": "r²SCAN+U", "program": "dft", "energy_above_hull_meV_per_atom": 0, "magnetic_order": "ferromagnetic"}, "notes_on_the_results": {"notes": ["By Löwdin's projections, O's p orbital along the axis of Vzz holds 1.61 electrons, and the two across it 1.64 each on average. These counts move charge from anions to cations, so they compare only between sites with like neighbours, and to about 0.03 electron. So small an imbalance says little about the gradient.", "At Cr, a coarser mesh of k-points may change the gradient by up to a quarter, or by 0.04 × 10²¹ V/m² where it is small.", "The remaining notes are on the crystal's structure and ground state.", "The electrons with a U may settle in several states, and this is the lowest that a search found in this cell.", "The crystal comes out as a metal with its U, which suits insulators: a U favours moments, and an order of charges or orbitals that would open a gap can be missed."]}, "run_times": {"this_property": ["r²SCAN+U single point with electric field gradients (6 atoms, 6,760 k-points, spin-polarised): 41 s on 16 vCPUs (AMD EPYC).", "r²SCAN+U single point with electric field gradients (6 atoms, 3,000 k-points, spin-polarised): 30 s on 4 vCPUs (AMD EPYC).", "r²SCAN+U single point (6 atoms, 1,536 k-points, spin-polarised): 22 s on 4 vCPUs (AMD EPYC).", "Together these used 14 vCPU-minutes."]}}